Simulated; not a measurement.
{"formula": "RaH2SiP4O14", "space_group": "P-1", "property": "electric field gradients and quadrupole couplings", "method": {"name": "r²SCAN", "program": "dft", "known_error": "In our tests on 74 crystals, 83 quadrupole couplings of various elements lay typically 10% from the measured ones, and within 25% four times in five, though small ones can be far off."}, "notes": ["The gradients are for atoms at rest. Vzz is the tensor's principal value of largest size. A coupling is the size of eQVzz/h, for the isotope's tabulated quadrupole moment Q (Stone, IAEA, INDC(NDS)-0833, 2021). A site's number counts its element's sites in the structure's order.", "We haven't compared a gradient at Ra with measurement, so the known error doesn't cover it.", "Our tests had no ²H. Where water or a CH₃, NH₃ or NH₄ group turns, a measured coupling is an average, and can be far smaller.", "The values leave out spin–orbit coupling.", "The remaining notes are on the crystal's structure and ground state.", "Nearly all the compounds of Ra from which the hull is built are copies of like elements' compounds, so a missing competing phase is likelier than usual.", "The gap in r²SCAN is typically 20 to 30% too narrow, by our tests."], "caution": "Some of these results are doubtful; see the notes after them.", "values": {"sites": {"Ra": {"Vzz_1e21_V_per_m2": 32.7, "asymmetry": 0.49}, "H": {"Vzz_1e21_V_per_m2": 2.28, "asymmetry": 0.11, "isotope": "2H", "quadrupole_coupling_size_MHz": 0.157, "highest_NQR_line_MHz": 0.123}, "Si": {"Vzz_1e21_V_per_m2": -0.36, "asymmetry": 0.97}, "P1": {"Vzz_1e21_V_per_m2": -4.57, "asymmetry": 0.96}, "P2": {"Vzz_1e21_V_per_m2": 4.68, "asymmetry": 0.78}, "O1": {"Vzz_1e21_V_per_m2": 11.9, "asymmetry": 0.18, "Vzz_axis": "at 13° to its shortest bond (to P)", "isotope": "17O", "quadrupole_coupling_size_MHz": 7.34, "highest_NQR_line_MHz": 2.19}, "O2": {"Vzz_1e21_V_per_m2": 8.27, "asymmetry": 0.35, "Vzz_axis": "towards a neighbouring P", "isotope": "17O", "quadrupole_coupling_size_MHz": 5.12, "highest_NQR_line_MHz": 1.5}, "O3": {"Vzz_1e21_V_per_m2": 11.6, "asymmetry": 0.37, "Vzz_axis": "at 13° to its shortest bond (to P)", "isotope": "17O", "quadrupole_coupling_size_MHz": 7.17, "highest_NQR_line_MHz": 2.1}, "O4": {"Vzz_1e21_V_per_m2": 13.0, "asymmetry": 0.45, "Vzz_axis": "at 26° to its shortest bond (to P)", "isotope": "17O", "quadrupole_coupling_size_MHz": 8.05, "highest_NQR_line_MHz": 2.33}, "O5": {"Vzz_1e21_V_per_m2": 12.3, "asymmetry": 0.77, "Vzz_axis": "at 32° to the line to its nearest atom, an H", "isotope": "17O", "quadrupole_coupling_size_MHz": 7.59, "highest_NQR_line_MHz": 2.08}, "O6": {"Vzz_1e21_V_per_m2": 12.4, "asymmetry": 0.25, "Vzz_axis": "at 12° to its shortest bond (to P)", "isotope": "17O", "quadrupole_coupling_size_MHz": 7.65, "highest_NQR_line_MHz": 2.27}, "O7": {"Vzz_1e21_V_per_m2": 8.11, "asymmetry": 0.2, "Vzz_axis": "towards a neighbouring P", "isotope": "17O", "quadrupole_coupling_size_MHz": 5.02, "highest_NQR_line_MHz": 1.49}}}, "structure": {"cell": {"a": 4.637, "b": 6.625, "c": 9.122, "alpha": 76.3, "beta": 85.4, "gamma": 75.49}, "sites": [["Ra", "1a", 0, 0, 0], ["H", "2i", 0.4642, 0.4495, 0.1741], ["Si", "1b", 0, 0, 0.5], ["P", "2i", 0.0902, 0.5684, 0.7349], ["P", "2i", 0.411, 0.1734, 0.6623], ["O", "2i", 0.0736, 0.2231, 0.3654], ["O", "2i", 0.122, 0.548, 0.1705], ["O", "2i", 0.1485, 0.0794, 0.6447], ["O", "2i", 0.2841, 0.4293, 0.6257], ["O", "2i", 0.3138, 0.6177, 0.8325], ["O", "2i", 0.3545, 0.8503, 0.462], ["O", "2i", 0.4918, 0.9007, 0.1775]], "relaxed_in": "r²SCAN", "starting_structure": "a guess, made by putting other elements into another crystal's structure, with its cell estimated from like compounds, by learned potentials and a fit to DFT's volumes"}, "ground_state": {"method": "r²SCAN", "program": "dft", "energy_above_hull_meV_per_atom": 0, "magnetic_order": "none"}, "notes_on_the_results": {"notes": ["By Löwdin's projections, O4's p orbital along the axis of Vzz holds 1.48 electrons, and the two across it 1.80 each on average; O5's p orbital along the axis of Vzz holds 1.47 electrons, and the two across it 1.80 each on average; O6's p orbital along the axis of Vzz holds 1.51 electrons, and the two across it 1.81 each on average. These counts move charge from anions to cations, so they compare only between sites with like neighbours, and to about 0.03 electron. In our tests such counts followed large changes of a gradient, but not always those of about 10%.", "Where the asymmetry is near 1, Vzz's sign and axis say little."]}, "run_times": {"this_property": ["r²SCAN single point with electric field gradients (22 atoms, 160 k-points): 22 s on 16 vCPUs (Intel Xeon).", "r²SCAN single point (22 atoms, 160 k-points): 36 s on 16 vCPUs (Intel Xeon).", "Together these used 15 vCPU-minutes."]}}